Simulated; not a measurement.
{"formula": "NaOsO3", "space_group": "Pnma", "property": "refractive index and optical absorption", "method": {"name": "r²SCAN by independent particles, moved to HSE06's gap, without excitons, local fields, phonons or spin–orbit coupling", "program": "dft", "known_error": "We have no test on magnets, and in our tests on 54 other crystals with direct gaps over 1.2 eV, it missed the refractive index measured below the gap by 3% on average."}, "notes": ["Spin–orbit coupling, which is left out, may change the gap and this spectrum.", "The onsets share the error of HSE06's gap. In our one test on a magnet of a 4d or 5d metal HSE06's gap was about 2 eV wider than the measured one, and in 44 magnetic insulators of 3d metals it missed by 0.7 eV on average.", "Coordinates of k are in the reciprocal axes of the conventional cell.", "The remaining notes are on the crystal's structure and ground state.", "A real form can lie above another if it is made at high pressure or temperature. DFT can also misrank two forms, as r²SCAN puts rutile above anatase, and hcp Co above bcc.", "With spin–orbit coupling a gap in r²SCAN is usually too narrow, so it needn't be nearer the real one than the gap without.", "The magnetic orders were compared without spin–orbit coupling, which is strong on Os, and can change which is lowest.", "r²SCAN can choose the wrong magnetic order, or give one to a crystal that really has none."], "caution": "Some of these results are doubtful; see the notes after them.", "values": {"refractive_index_at_long_wavelengths": 3.28, "electronic_permittivity": 10.8, "refractive_index_at_589_nm": 5.49, "refractive_index_at_589_nm_by_polarisation": {"along a": 5.64, "along b": 5.37, "along c": 5.47}, "birefringence_at_long_wavelengths": 0.041, "birefringence_at_589_nm": 0.274, "abbe_number": null, "onset_of_direct_absorption_at_1_per_μm_eV": 1.98, "onset_above_band_gap_eV": 0.29, "onset_of_direct_absorption_at_10_per_μm_eV": 2.09, "direct_absorption_at_589_nm_per_μm": 12, "efficiency_of_an_ideal_solar_cell_0.5_μm_thick_by_direct_absorption_percent": 21.4}, "structure": {"cell": {"a": 5.376, "b": 7.562, "c": 5.314}, "sites": [["Na", "4c", 0.0387, 0.25, 0.491], ["Os", "4a", 0, 0, 0], ["O", "4c", 0.4869, 0.25, 0.5813], ["O", "8d", 0.2087, 0.5413, 0.7071]], "relaxed_in": "r²SCAN", "starting_structure": "a calculated one from the Materials Project"}, "ground_state": {"method": "r²SCAN", "program": "dft", "energy_above_hull_meV_per_atom": 7, "magnetic_order": "antiferromagnetic"}, "notes_on_the_results": {"notes": ["Every transition is moved up by 1.10 eV, which makes the least direct gap 1.76 eV, as in HSE06. The band gap in HSE06 is 1.69 eV, and without phonons nothing is absorbed between the two.", "The transition across r²SCAN's least direct gap, at a point near k = (0.26, 0.03, 0.26), is forbidden or nearly so: its Kane energy 2|p|²/m is under 0.01 eV. The first transition at that point whose mean Kane energy is 1 eV or more lies 2.69 eV higher.", "The polarisations' onsets lie close together: their spread, from where one reaches 1 per μm to where all do, is 0.01 eV.", "Up to 9 eV, the mean ε₂, smoothed, has peaks of 31 at 2.5 eV and 10 at 4.8 eV.", "Light of 589 nm lies above the direct gap, so the index there is the real part of a complex one, which we haven't tested and which can change fast with the wavelength. The mean index doesn't rise from 656 nm to 486, where it is 4.45 and 4.28, so it has no Abbe number.", "Sunlight (AM1.5G) offers 22.7 mA/cm² above the band gap of 1.69 eV, of which a film 500 nm thick on a mirror, with no reflection at its front, absorbs 16.8 by direct transitions. With only the radiative loss of a perfect absorber with that gap, a film's efficiency would be 21.4%. That is as uncertain as the absorption near the edge.", "The shift exceeds the gap that it corrects, so the strength of the absorption near the edge is uncertain. Where that absorption is strong, the index is uncertain too, even at long wavelengths. In a magnet one shift for all transitions is crude, and those within an ion's own shell, which colour many such crystals, are missing. If p, d or f levels of Os form a band edge, spin–orbit coupling mixes them, which can brighten a weak or forbidden transition, though not one that parity forbids.", "HSE06 can hold up moments and open a false gap in a compound of a 4d or 5d metal that is really a metal, as many ruthenates and molybdates are.", "The remaining notes are on the crystal's structure and ground state.", "The crystal lies 7 meV per atom above another structure of this formula, one from our own calculations in space group P2_1/m.", "Without a U, the gap in r²SCAN of a compound with moments on an open d shell can be several times too narrow."]}, "run_times": {"this_property": ["HSE06 single point with band energies (20 atoms, 32 k-points, bands at 6 k-points, spin-polarised): 45 s on 16 vCPUs (AMD EPYC).", "r²SCAN single point with independent-particle optics, 2 runs (20 atoms, 200 k-points, spin-polarised): 36 s (1 k-point for the optics, 45 empty bands) and 13 min (72 empty bands) on 16 vCPUs (AMD EPYC).", "Together these used 3.9 vCPU-hours."]}}